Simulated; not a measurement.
{"formula": "Ba2OBrF", "space_group": "P3m1", "property": "electric field gradients and quadrupole couplings", "method": {"name": "r²SCAN+rVV10", "program": "dft", "known_error": "In our tests on 74 crystals, 83 quadrupole couplings of various elements lay typically 10% from the measured ones, and within 25% four times in five, though small ones can be far off."}, "notes": ["The gradients are for atoms at rest. Vzz is the tensor's principal value of largest size. A coupling is the size of eQVzz/h, for the isotope's tabulated quadrupole moment Q (Stone, IAEA, INDC(NDS)-0833, 2021). A site's number counts its element's sites in the structure's order.", "The remaining notes are on the crystal's structure and ground state.", "The gap in r²SCAN+rVV10 is typically 20 to 30% too narrow, by our tests."], "structure": {"cell": {"a": 4.383, "c": 7.82}, "sites": [["Ba", "1a", 0, 0, 0], ["Ba", "1b", "1/3", "2/3", 0.4055], ["O", "1a", 0, 0, 0.3117], ["Br", "1c", "2/3", "1/3", 0.7131], ["F", "1b", "1/3", "2/3", 0.0585]], "relaxed_in": "r²SCAN+rVV10", "starting_structure": "a calculated one from the Alexandria database"}, "values": {"sites": {"Ba1": {"Vzz_1e21_V_per_m2": -7.6, "asymmetry": 0.0, "isotope": "137Ba", "quadrupole_coupling_size_MHz": 43.4, "highest_NQR_line_MHz": 21.7}, "Ba2": {"Vzz_1e21_V_per_m2": 9.05, "asymmetry": 0.0, "isotope": "137Ba", "quadrupole_coupling_size_MHz": 51.6, "highest_NQR_line_MHz": 25.8}, "O": {"Vzz_1e21_V_per_m2": -1.46, "asymmetry": 0.0, "isotope": "17O", "quadrupole_coupling_size_MHz": 0.907, "highest_NQR_line_MHz": 0.272}, "Br": {"Vzz_1e21_V_per_m2": 3.29, "asymmetry": 0.0, "Vzz_axis": "along c", "isotope": "79Br", "quadrupole_coupling_size_MHz": 24.5, "highest_NQR_line_MHz": 12.3}, "F": {"Vzz_1e21_V_per_m2": -0.65, "asymmetry": 0.0}}}, "ground_state": {"method": "r²SCAN+rVV10", "program": "dft", "energy_above_hull_meV_per_atom": 15, "magnetic_order": "none"}, "notes_on_the_results": {"notes": ["By Löwdin's projections, Br's p orbital along the axis of Vzz holds 1.78 electrons, and the two across it 1.82 each on average. These counts move charge from anions to cations, so they compare only between sites with like neighbours, and to about 0.03 electron. In our tests an imbalance of under 0.2 electron followed the gradient poorly.", "The remaining notes are on the crystal's structure and ground state.", "The crystal lies 15 meV per atom above another structure of this formula, one from OQMD in space group Cmme."]}, "run_times": {"this_property": ["r²SCAN+rVV10 single point with electric field gradients (5 atoms, 375 k-points): 14 s on 4 vCPUs (Intel Xeon).", "r²SCAN+rVV10 single point (5 atoms, 375 k-points): 19 s on 4 vCPUs (Intel Xeon).", "Together these used 2.2 vCPU-minutes."]}}